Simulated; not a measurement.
{"formula": "Li5La5Si4N12", "space_group": "P-4b2", "property": "point defect", "of": {"defect": "Cr on Li's site", "site": ["Li", "2c", 0, 0.5, 0]}, "method": {"name": "DD-RSH-CAM supercell at one k-point, with the atoms held where r²SCAN left them after a search in PBEsol, and corrected for its size", "program": "Our DFT code for the hybrid's energies, with VASP 6.6.1 for the search and the defect's orbitals, our DFT code for the band gap and the permittivities, and pydefect 0.10.1 for the correction", "known_error": "Only four levels of V to Ni in semiconductors were checked, which were 0.5 eV from measured ones on average and up to 1.2. Those checks against measurement, and any on this hybrid's levels in the notes, took its energies from VASP, and weren't repeated with our DFT code's, which are used here."}, "notes": ["Where Cr has a partly filled d or f shell, its levels are less sure, since its structures and spins come from semilocal functionals, and a hybrid too can misplace such a shell. Much of the conduction-band bottom lies on La, whose 4f levels r²SCAN misplaces, so the defect's levels are less sure than usual.", "Only the nearest neighbours are listed, so longer bonds may be left out.", "The remaining notes are on the crystal's structure and ground state.", "The gap in r²SCAN is typically 20 to 30% too narrow, by our tests."], "structure": {"cell": {"a": 11.043, "c": 5.586}, "sites": [["Li", "2c", 0, 0.5, 0], ["Li", "8i", 0.1153, 0.293, 0.1443], ["La", "2d", 0, 0.5, 0.5], ["La", "8i", 0.1178, 0.8773, 0.2672], ["Si", "8i", 0.1105, 0.7323, 0.7628], ["N", "4g", 0.2128, 0.7128, 0], ["N", "4h", 0.1722, 0.6722, 0.5], ["N", "8i", 0.0301, 0.3325, 0.8051], ["N", "8i", 0.1062, 0.8909, 0.734]], "relaxed_in": "r²SCAN", "starting_structure": "a calculated one from the Materials Project"}, "values": {"host_band_gap_eV": 3.99, "stable_charges": [3, 2, 1, 0], "transition_levels": [{"charges": "+3/+2", "above_valence_band_eV": 0.77, "below_conduction_band_eV": 3.22}, {"charges": "+2/+1", "above_valence_band_eV": 1.7, "below_conduction_band_eV": 2.3}, {"charges": "+1/0", "above_valence_band_eV": 2.98, "below_conduction_band_eV": 1.01}]}, "ground_state": {"method": "r²SCAN", "program": "our DFT code", "energy_above_hull_meV_per_atom": 0, "magnetic_order": "none"}, "notes_on_the_results": {"notes": ["Charges from +5 to −1 were calculated, in a supercell of 104 atoms whose images lie 11.2 Å apart. There, at one mean-value k-point, away from Γ, VASP relaxed 38 defect structures with PBEsol, and then, with r²SCAN, the best at each charge that the defect held. A relaxation stops, often at its first step in the second functional, once it is predicted to gain under 4 meV more in the first or 8 meV in the second, and that gain is counted. One that runs out of steps may have up to 50 meV left. The size correction (after Kumagai and Oba) uses a static permittivity of 17.3 to 18.5 by axis. Of two sites it is on the one that is lowest at a charge of +3, by 0.41 eV in PBEsol. Its other charges were started only there, and on another site its levels may differ.", "VASP then ran DD-RSH-CAM on six of the defect's structures and on the perfect cell, with the atoms held. Those are the states that were stable in r²SCAN or might become so, with any other spin that lay lowest in PBEsol but that neither of the two could hold, and the hybrid hasn't tested any other charge. The valence-band top is the perfect cell's highest level, moved by r²SCAN's step from its k-point to the true top, and the gap of 4.0 eV is DD-RSH-CAM's by our DFT code. DD-RSH-CAM's share of exact exchange falls from 100% at short range to 18% at long range, which is the inverse of the crystal's electronic permittivity, and is half way between at 0.4 Å. Our DFT code then ran each of VASP's DD-RSH-CAM supercells again, with its own PAW files, starting from VASP's spins, and sought no other spin. The hybrid's energies and forces, the potentials for its size corrections and the perfect cell's levels are all our DFT code's. VASP's runs give only the shapes and heights of the defect's orbitals, which decide whether a state counts, and the atoms' shares of the spin.", "As the Fermi level rises through the gap, the defect's charge goes from +3 to +2, then +1, then 0. (+3/+2) lies 0.77 eV above the valence-band top and 3.22 eV below the conduction-band bottom. (+2/+1) lies 1.70 eV above the valence-band top and 2.30 eV below the conduction-band bottom. (+1/0) lies 2.98 eV above the valence-band top and 1.01 eV below the conduction-band bottom. No negative state was found to be stable in the gap.", "Counting from the valence-band top, the study from r²SCAN's energies, in HSE06's gap of 3.5 eV, has (+5/+4) at 0.03 eV; (+4/+3) at 0.30 eV; (+3/+2) at 1.23 eV; (+2/+1) at 1.77 eV; (+1/0) at 2.41 eV. That puts (+5/+4) 3.51 eV, (+4/+3) 3.24 eV, (+3/+2) 2.31 eV, (+2/+1) 1.77 eV and (+1/0) 1.13 eV below HSE06's conduction-band bottom.", "At a charge of +3, with two unpaired electrons and 89% of the atoms' spin on one Cr, it has 4 N at 1.88 Å, where Li had 4 N at 2.17 Å. At a charge of +2, with three unpaired electrons and 93% of the atoms' spin on one Cr, it has 4 N at 1.99 Å, where Li had 4 N at 2.17 Å. At a charge of +1, with four unpaired electrons and 94% of the atoms' spin on one Cr, it has 4 N at 2.09 Å, where Li had 4 N at 2.17 Å. At a charge of 0, with five unpaired electrons and 88% of the atoms' spin on one Cr, it has 4 N at 2.18 Å, where Li had 4 N at 2.17 Å."]}, "run_times": {"this_property": ["Our DFT code, r²SCAN DFPT permittivity and Born charges with their ground state (52 atoms, 24 k-points, further k-points of its own for the field's response): 54 s on 16 vCPUs (Intel Xeon).", "Our DFT code, RPA@r²SCAN dielectric matrix at one q-point with its ground state (52 atoms, 2 k-points, 2,841 empty bands, 100 eV screening cutoff): 7.3 min on 16 vCPUs (Intel Xeon).", "Our DFT code, DD-RSH-CAM single point (52 atoms, 12 k-points): 3.2 min on 32 vCPUs (Intel Xeon).", "Our DFT code, DD-RSH-CAM's screened stand-in single point with band energies (52 atoms, 12 k-points, bands at 2 k-points): 6.7 min on 32 vCPUs (Intel Xeon).", "Our DFT code, r²SCAN single point (52 atoms, 12 k-points): 20 s on 4 vCPUs (Intel Xeon).", "Our DFT code, HSE06 single point with band energies (52 atoms, 12 k-points, bands at 2 k-points): 3.7 min on 32 vCPUs (Intel Xeon).", "Our DFT code, r²SCAN single point with band energies (52 atoms, 32 k-points, bands at 4 k-points): 20 s on 16 vCPUs (Intel Xeon).", "Our DFT code, r²SCAN DFPT Γ-point phonons, permittivity and Born charges with their ground state (52 atoms, 24 k-points, further k-points of its own for the field's response): 1.8 min on 16 vCPUs (AMD EPYC).", "pydefect, finite-size charge corrections, 50 runs: 2 to 3 s each on 4 vCPUs, summing to 2.1 min.", "Our DFT code, DD-RSH-CAM single point of a supercell, 7 runs (104 atoms, 1 k-point): from 3.6 min to 45 min (spin-polarised) on 4 vCPUs (Intel Xeon), summing to 3.3 h.", "Its runs, timed or not, include those on the perfect crystal, and the semilocal search for the defect's structures."]}}